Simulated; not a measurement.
{"material": "amorphous In₅₁Zn₃₉W₁₀ oxide", "family": "amorphous oxide semiconductors", "design": {"base": "In", "second": "Zn", "second_percent": 39, "third": "W", "third_percent": 10, "fourth": null, "fourth_percent": 0}, "nominal_atomic_percent": {"In": 20.77, "O": 59.27, "W": 4.07, "Zn": 15.89}, "method": "The learned potential PET-MAD-S 1.6 cooled 6 melts of about 98 atoms (starting temperature 2800 to 3500 K) at 61 to 230 K/ps, with its pressure corrected to DFT's, to 45% of their starting temperature, and then to 300 K in a few ps. r²SCAN+rVV10 then relaxed each glass's atoms and volume at 0 K. Springs kept the hot anions from pairing. So fast a quench leaves more disorder than a real glass has, and the composition may really crystallise or unmix. VASP then calculated the cells in r²SCAN+rVV10 at one k-point, without spin. A cell counts as relaxed if no force is over 0.15 eV/Å. A learned potential proposes how the ions follow a strain or a field, and directions in which it slides are pinned. That can leave one cell's modulus a fifth too high. The moduli are Voigt's averages, an upper bound. Neighbours are counted within 1.32 times the cation's usual distance to its three nearest anions, and their means are over the cations. The mean bond length averages each kind of bond's median. The formation energy is from the elements' crystals and molecules, whose runs had their own cutoff and k-meshes, with no correction. The electrons' responses are plain r²SCAN's. ε∞ is from our DFT code, by perturbation theory on a 3×3×3 mesh, with the cells as VASP had relaxed them. The ions' part of κ is VASP's, with Born charges from a finite field at one k-point. The spectrum is VASP's, of independent electrons on a 3×3×3 mesh, with the empty bands raised by HSE06's shift. Tauc's line is fitted where α is 30,000 to 200,000 per cm, and no gap is given where it ends well below the cells' lowest transitions. The index is at 633 nm, from our DFT code's ε∞, with that spectrum's dispersion.", "check_against_measurements": {"summary": "Against measurements on dense films and bulk glasses of oxides and oxynitrides, this method's mean error, and its root-mean-square error in a change, were: density 1% low and 5% (45 cases); Young's modulus 18% low and 21% (29 cases); index 1% high and 3% (34 cases); dielectric constant κ 3% low and 37% (76 cases); Tauc gap 13% low and 23% (31 cases, and 1 with no value). Over amorphous materials of all sorts, they were 1% high and 2% for 50 bond lengths, and 1% high and 13% for 53 coordination numbers. No formation energy or thermal conductivity was compared. Those cases had ε∞ from VASP's finite field at one k-point, so the index and κ with our DFT code's ε∞ haven't been compared with measurements.", "properties": {"density": {"bar": "met", "least_change_taken_as_resolved": "12%"}, "Young's modulus": {"bar": "missed, with an error in a change of 21% (23% among films), against a bar of 11% and 64% for predicting no change", "least_change_taken_as_resolved": "26%"}, "refractive index": {"bar": "missed, with an error in a change of 4.1% among films, against a bar of 3.5% and 19% for predicting no change", "least_change_taken_as_resolved": "7%"}, "dielectric constant κ": {"bar": "missed, with an error in a change of 37% (45% among films), against a bar of 15% and 90% for predicting no change", "least_change_taken_as_resolved": "57%"}, "mean bond length": {"bar": "missed, with an error in a change of 2.7% among films, against a bar of 2% and 22% for predicting no change", "least_change_taken_as_resolved": "4%"}, "mean coordination number": {"bar": "missed, with an error in a change of 13% (15% among films), against a bar of 10% and 69% for predicting no change", "least_change_taken_as_resolved": "17%"}}}, "density_g_per_cm3": {"mean": 6.565, "standard_error": 0.078, "cells": 6}, "youngs_modulus_gpa": {"mean": 93.068, "standard_error": 5.047, "cells": 6}, "refractive_index": {"mean": 2.166, "standard_error": 0.018, "cells": 4}, "static_dielectric_constant": {"mean": 16.773, "standard_error": 0.953, "cells": 4}, "tauc_gap_ev": {"mean": 2.715, "standard_error": 0.08, "cells": 4}, "mean_coordination": {"mean": 5.104, "standard_error": 0.057, "cells": 6}, "mean_bond_length_angstrom": {"mean": 2.073, "standard_error": 0.002, "cells": 6}, "formation_energy_ev_per_atom": {"mean": -1.778, "standard_error": 0.008, "cells": 6}, "reuss_lower_bound_on_youngs_modulus_gpa": 85.525, "neighbours": {"In": {"O": {"number": 5.607, "median_distance_angstrom": 2.155}}, "O": {"In": {"number": 1.96, "median_distance_angstrom": 2.155}, "W": {"number": 0.375, "median_distance_angstrom": 1.882}, "Zn": {"number": 1.175, "median_distance_angstrom": 1.997}}, "W": {"O": {"number": 5.458, "median_distance_angstrom": 1.882}}, "Zn": {"O": {"number": 4.362, "median_distance_angstrom": 1.997}}}, "spectrum": {"note": "Near and below the gap it includes the defect states that so fast a quench leaves.", "photon_energy_ev": [1.7, 2.2, 2.7, 3.2, 3.7, 4.2, 4.7, 5.2, 5.7], "epsilon_2": [0.0, 0.0, 0.034, 0.268, 0.753, 1.297, 1.975, 2.454, 2.945]}, "notes_on_the_results": {"remarks": ["2 of the 6 melts showed Bragg peaks at first, and ended amorphous only when cooled again, faster.", "HSE06's highest filled and lowest empty levels at Γ, which may be a defect's, lie 2.69, 2.59, 2.61, 2.32 eV apart in the cells. It puts the six levels on each side of the gap 1.12 eV further apart, on average, than r²SCAN does.", "Tauc's line is fitted to the cells' mean r²SCAN spectrum of independent electrons, raised by that much, where α is 30,000 to 200,000 cm⁻¹. α first reaches 10,000 cm⁻¹ at 3.00 eV and 100,000 cm⁻¹ at 4.10 eV.", "The cells' own indices are 2.171, 2.124, 2.156, 2.212, and those cells' mean density is 6.636 g/cm³."]}, "run_times": ["r²SCAN response to a field in our DFT code, 4 runs (96 to 103 atoms): 27 to 35 s each on one H100."]}